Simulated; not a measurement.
{"formula": "AgUCl6", "space_group": "C2/m", "property": "magnetic ground state among collinear orders", "method": {"name": "r²SCAN+rVV10", "program": "dft", "known_error": "On compounds of Ce, Yb and the actinides in our tests, it told rightly whether a magnet has a net moment or is an antiferromagnet in 29 of 41, and gave moments to 30 of 43 that have no magnetic order. Its competing phases and elements may have used any of our builds. Put on one zero, their energies agreed within 0.13 meV per atom in nine of ten, but about one magnetic run in fifty ended in another state."}, "notes": ["The moments are spins alone, and a site's is that within a sphere whose radius is about 0.4 of its atom's shortest bond.", "A label such as Cl1 counts that element's sites, in the structure's order.", "The values with spin–orbit coupling rest on a further run, with no atom moved and the spins started along c. All the others leave it out. A small change in an actinide's spin doesn't show that the coupling matters little.", "A partly filled 5f shell has several states in r²SCAN, and a calculation can end in one that is up to 0.1 eV per atom above the lowest, with another gap and another ranking of the magnetic orders. In our tests against measurement, r²SCAN bound uranium's fluorides and chlorides too strongly, by 0.06 to 0.24 eV per atom, and most at its highest valences.", "The moments on uranium are the spins alone, without the orbital moment, which opposes the spin and is usually as large or larger. The real moments on uranium, and their order, may be quite different, or they may vanish.", "r²SCAN puts the filled 5f levels of uranium too high and the empty ones too low, so the real gap may be much wider than r²SCAN's, as it was by 1.5 to 2 eV in our tests of three dioxides.", "With spin–orbit coupling a gap in r²SCAN+rVV10 is usually too narrow, so it needn't be nearer the real one than the gap without."], "caution": "Some of these results are doubtful; see the notes after them.", "values": {"magnetic_order": "antiferromagnetic", "kind_of_order_is_decided_in_this_method": false, "net_moment_μB_per_formula_unit": 0.0, "site_moments_μB": {"U": [1.1, -1.1], "Cl1": [0.04, -0.04], "Cl2": [0.03, -0.03]}, "with_spin_orbit": {"sizes_of_spin_moments_μB": {"U": 1.01}}, "without_it_on_the_same_k_points": {"sizes_of_spin_moments_μB": {"U": 1.1}}, "list_of_orders": [{"order": "the ground state's order (spins opposed in none of the U–U pairs at 6.39 Å and all at 6.41 Å)", "energy_meV_per_magnetic_atom": -0.7}, {"order": "spins opposed in all of the U–U pairs at 6.39 Å and all at 6.41 Å", "energy_meV_per_magnetic_atom": -0.6}, {"order": "spins opposed in half of the U–U pairs at 6.39 Å and none at 6.41 Å", "energy_meV_per_magnetic_atom": -0.2}, {"order": "spins opposed in all of the U–U pairs at 6.39 Å and none at 6.41 Å", "energy_meV_per_magnetic_atom": -0.1}, {"order": "parallel spins", "energy_meV_per_magnetic_atom": 0}]}, "structure": {"cell": {"a": 6.505, "b": 11.003, "c": 6.414, "beta": 110.06}, "sites": [["Ag", "2a", 0, 0, 0], ["U", "2d", 0, 0.5, 0.5], ["Cl", "4i", 0.257, 0, 0.7317], ["Cl", "8j", 0.2328, 0.3332, 0.7449]], "relaxed_in": "r²SCAN+rVV10", "starting_structure": "a calculated one from the Open Quantum Materials Database"}, "ground_state": {"method": "r²SCAN+rVV10", "program": "dft", "energy_above_hull_meV_per_atom": 11}, "notes_on_the_results": {"notes": ["By their coarse meshes of k-points, the list's energies can be several meV off.", "The lowest orders that were compared lie within 1 meV per magnetic atom of each other, so in this method the crystal would order only below about 10 K, if at all, unless other pairs of spins couple more strongly.", "The crystal lies 11 meV per atom above another structure of this formula, one from our own calculations in space group R-3.", "The magnetic order is undecided, since the lowest states are too close to rank with confidence. One of them has a net moment of 1.0 μB per formula unit, and the values are for another. Spins are parallel out to 6.39 Å, and opposed in all of the U–U pairs at 6.41 Å and in none at 6.50 Å. The spins form alternating (001) layers, 6.0 Å apart. With its spins parallel, the net moment is 1.00 μB per formula unit, which counts the spin outside the spheres too.", "This is the lowest state found from 11 collinear starts. The list's distances and energies, per U, are from rougher runs with fewer k-points, on the structure relaxed from parallel spins. With the full k-points, and relaxed only where that promised a gain, this state lies 0.3 meV per U below parallel spins. Relaxing this order promised next to no gain, so its structure is the one to which the parallel start relaxed. The gap depends on the order: in r²SCAN+rVV10 and on the same k-points, another state, with a net moment of 1.0 μB per formula unit, has a gap that is 0.10 eV narrower. The list leaves out further states, from +0.2 up."]}}